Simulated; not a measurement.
{"formula": "Rb3AuBrCl", "space_group": "P2_1/m", "property": "Bader charges", "method": {"name": "r²SCAN+rVV10, with Bader's analysis of the density", "program": "our DFT code", "known_error": "In our tests on over 100 crystals, our DFT code's and VASP's mean charges of an element differed by 0.01 e in the median, and by about 0.3 e at most, in perchlorates, where our DFT code's match a calculation with all the electrons."}, "notes": ["A Bader charge is not an oxidation state: in a salt it's usually smaller, and in an alloy it also counts how the atoms share the space.", "Our own script averages the atoms' charges, and gives any maximum of the density on a bond between two like atoms of a non-metal or metalloid to those atoms.", "The values leave out spin–orbit coupling.", "The remaining notes are on the crystal's structure and ground state.", "In our tests on compounds of Rh, Ir, Pd, Pt or Au with oxygen or a halogen, the gap in r²SCAN+rVV10 was typically 30 to 50% narrower than HSE06's, which may itself be too wide."], "values": {"mean_charges_e": {"Rb": 0.82, "Au": -0.8, "Br": -0.82, "Cl": -0.86}, "mean_basin_volumes_Å3": {"Rb": 29.4, "Au": 52.4, "Br": 47.0, "Cl": 40.6}}, "structure": {"cell": {"a": 8.214, "b": 4.491, "c": 12.856, "beta": 102.42}, "sites": [["Rb", "2e", 0.05, 0.25, 0.155], ["Rb", "2e", 0.2631, 0.25, 0.4925], ["Rb", "2e", 0.5542, 0.25, 0.1548], ["Au", "2e", 0.6429, 0.25, 0.7001], ["Br", "2e", 0.8693, 0.25, 0.3588], ["Cl", "2e", 0.2335, 0.25, 0.9541]], "relaxed_in": "r²SCAN+rVV10", "starting_structure": "a calculated one from the Alexandria database"}, "ground_state": {"method": "r²SCAN+rVV10", "program": "our DFT code", "energy_above_hull_meV_per_atom": 92, "magnetic_order": "none"}, "run_times": {"this_property": ["Our DFT code, r²SCAN+rVV10 single point with Bader charges (12 atoms, 84 k-points): 41 s on 16 vCPUs (Intel Xeon)."]}}